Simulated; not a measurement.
{"formula": "ZrIr6Al5", "space_group": "Cmmm", "property": "relaxed structure and formation energy", "method": {"name": "r²SCAN", "program": "our DFT code", "known_error": "On alloys and other crystals with few anions or none in our tests, it missed measured formation enthalpies by 0.05 eV per atom and volumes by 1.5% on average. Its competing phases and elements may have used any of our builds. Put on one zero, their energies agreed within 0.13 meV per atom in nine of ten, but about one magnetic run in fifty ended in another state."}, "notes": ["A learned potential took the relaxation's first steps, and DFT finished it. No distortion of lower symmetry was looked for, except any that an order of spins or orbitals brings, so the crystal may be unstable against one.", "The values with spin–orbit coupling rest on a further run, with no atom moved. All the others leave it out. In our tests on six compounds, our DFT code and VASP differed by 0.01 eV per atom on average in the coupling's effect on the formation energy.", "The hull is built from a list of measured and predicted phases of these elements, in the same method. Most of those were relaxed by a learned potential and then loosely by DFT, which in a few left the potential's cell as it was.", "In our tests the cohesive energies of 22 transition metals missed by 0.4 eV per atom on average, and a compound carries its elements' errors in proportion.", "The states at the Fermi level are averaged over about 0.1 eV.", "A label such as Ir1 counts that element's sites, in the structure's order.", "The formation energy is relative to ω-Zr (lower in r²SCAN than its usual form), fcc Ir and fcc Al.", "Our list of phases has no other structure of this formula, so none was compared."], "structure": {"cell": {"a": 4.182, "b": 12.563, "c": 6.519}, "sites": [["Zr", "2a", 0, 0, 0], ["Ir", "4l", 0, 0.5, 0.266], ["Ir", "8n", 0, 0.1696, 0.259], ["Al", "2d", 0, 0, 0.5], ["Al", "4i", 0, 0.3289, 0], ["Al", "4j", 0, 0.3342, 0.5]], "relaxed_in": "r²SCAN", "before_relaxation": {"source": "a calculated one from the Alexandria database", "space_group": "Cmmm", "cell": {"a": 4.203, "b": 12.629, "c": 6.6}, "sites": [["Zr", "2a", 0, 0, 0], ["Ir", "4l", 0, 0.5, 0.2661], ["Ir", "8n", 0, 0.1698, 0.2589], ["Al", "2d", 0, 0, 0.5], ["Al", "4i", 0, 0.3293, 0], ["Al", "4j", 0, 0.3342, 0.5]]}}, "values": {"formation_energy_eV_per_atom": -0.988, "energy_above_hull_meV_per_atom": 51, "cohesive_energy_eV_per_atom": 6.52, "band_gap_eV": 0.0, "states_at_fermi_level_per_eV_per_atom": 0.24, "unenhanced_sommerfeld_coefficient_mJ_per_K2_per_mol_of_atoms": 0.57, "density_g_per_cm3": 13.38, "volume_Å3_per_atom": 14.27, "magnetic_order": "none", "formation_energy_with_spin_orbit_eV_per_atom": -0.961, "band_gap_with_spin_orbit_eV": 0.0, "states_at_fermi_level_with_spin_orbit_per_eV_per_atom": 0.25, "dimensions_of_bonding": 3, "is_polar": false, "nearest_neighbours_Å": {"Ir–Al": 2.58, "Zr–Ir": 2.72}, "neighbours": {"Zr": "8 Ir at 2.72 Å and 6 Al (4 at 3.00 and 2 at 3.26 Å)", "Ir1": "6 Al (2 at 2.58, 2 at 2.59 and 2 at 2.76 Å), 2 Zr at 2.72 Å and 5 Ir (4 at 2.99 and 1 at 3.05 Å)", "Ir2": "7 Al at 2.60 to 2.69 Å, 1 Zr at 2.72 Å and 4 Ir (2 at 2.91 and 2 at 2.99 Å)", "Al1": "8 Ir (4 at 2.59 and 4 at 2.65 Å), 4 Al at 2.95 Å and 2 Zr at 3.26 Å", "Al2": "8 Ir (2 at 2.62, 4 at 2.69 and 2 at 2.76 Å), 2 Al at 2.88 Å and 2 Zr at 3.00 Å", "Al3": "8 Ir (2 at 2.58, 2 at 2.60 and 4 at 2.62 Å) and 4 Al (2 at 2.95 and 2 at 2.97 Å)"}, "lowest_mixture_of_other_formulas": [{"formula": "ZrIr5Al4", "space_group": "P4/mmm", "share_of_atoms": 0.833, "formation_energy_eV_per_atom": -1.04, "structure_is_from": "Alexandria"}, {"formula": "IrAl", "space_group": "Pm-3m", "share_of_atoms": 0.167, "formation_energy_eV_per_atom": -1.037, "structure_is_from": "the Materials Project"}], "energy_above_that_mixture_meV_per_atom": 51}, "notes_on_the_results": {"notes": ["No lower state came from starting with parallel spins."]}, "run_times": {"relaxation_and_ground_state": ["The learned potential PET-MAD, first guess at the structure, which DFT may not use (12 atoms): 15 s on 4 vCPUs (AMD EPYC).", "Our DFT code, r²SCAN single point, 5 runs (12 atoms): from 10 s (192 k-points, light settings) to 23 s (480 k-points) on 4 vCPUs (AMD EPYC), summing to 88 s.", "Our DFT code, r²SCAN relaxation (12 atoms, 192 k-points, 6 steps): 9 s on 16 vCPUs (AMD EPYC).", "Our DFT code, r²SCAN single point with band energies (12 atoms, 240 k-points, bands at 220 k-points): 11 s on 16 vCPUs (AMD EPYC).", "Our DFT code, r²SCAN single point with density of states (12 atoms, 144 k-points, 1,152-point k-mesh for the density of states): 8 s on 16 vCPUs (AMD EPYC).", "Our DFT code, r²SCAN+SOC single point with density of states (12 atoms, 144 k-points, 1,152-point k-mesh for the density of states): 29 s on 16 vCPUs (AMD EPYC).", "Together these used 22 vCPU-minutes."]}}